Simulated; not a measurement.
{"formula": "C11H13BrO2Se", "space_group": "Cc", "property": "band gap", "method": {"name": "HSE06, without phonons or spin–orbit coupling, but for the values that name the coupling", "program": "dft", "known_error": ""}, "notes": ["HSE06's band edges were sought on its k-mesh, at points where the ground state's bands lie at or near their edges, and where its own levels pointed to a narrower gap. So a place that symmetry doesn't fix is usually taken from those bands, and is only rough.", "Coordinates of k are in the reciprocal axes of the conventional cell."], "values": {"band_gap_eV": 3.78, "gap_type": "indirect", "valence_top_at": "zone-boundary point k = (0, 1, 0)", "conduction_bottom_at": "zone-boundary point k = (0.5, 0.5, −0.5)", "least_direct_gap_eV": 3.84, "least_direct_gap_at": "near k = (0.61, 0.04, −0.51)", "band_gap_with_spin_orbit_eV": 3.78}, "structure": {"cell": {"a": 9.213, "b": 16.884, "c": 8.385, "beta": 118.94}, "sites": [["C", "4a", 0, 0.0603, 0], ["C", "4a", 0.0155, 0.4115, 0.7453], ["C", "4a", 0.0802, 0.3866, 0.6346], ["C", "4a", 0.1388, 0.4208, 0.9439], ["C", "4a", 0.2451, 0.0793, 0.9788], ["C", "4a", 0.2556, 0.2807, 0.0236], ["C", "4a", 0.2724, 0.1316, 0.5729], ["C", "4a", 0.2852, 0.3654, 0.992], ["C", "4a", 0.3142, 0.1028, 0.8681], ["C", "4a", 0.3464, 0.0721, 0.166], ["C", "4a", 0.4824, 0.1201, 0.9464], ["H", "4a", 0.0349, 0.3592, 0.3631], ["H", "4a", 0.0265, 0.113, 0.0856], ["H", "4a", 0.039, 0.007, 0.0839], ["H", "4a", 0.084, 0.4082, 0.0314], ["H", "4a", 0.1396, 0.2566, 0.9162], ["H", "4a", 0.169, 0.1308, 0.4347], ["H", "4a", 0.183, 0.4821, 0.9721], ["H", "4a", 0.294, 0.0539, 0.2512], ["H", "4a", 0.3268, 0.1908, 0.6067], ["H", "4a", 0.3592, 0.2421, 0.0499], ["H", "4a", 0.366, 0.0886, 0.5845], ["H", "4a", 0.4011, 0.3875, 0.1031], ["H", "4a", 0.3678, 0.4426, 0.4045], ["O", "4a", 0.0789, 0.0667, 0.89], ["O", "4a", 0.2052, 0.1097, 0.6878], ["Se", "4a", 0.3114, 0.363, 0.7696], ["Br", "4a", 0.2357, 0.2711, 0.2498]], "relaxed_in": "r²SCAN+rVV10", "starting_structure": "a measured one from the Crystallography Open Database"}, "ground_state": {"method": "r²SCAN+rVV10", "program": "dft", "energy_above_hull_meV_per_atom": 211, "band_gap_eV": 2.93, "magnetic_order": "none"}, "notes_on_the_results": {"notes": ["Spin–orbit coupling doesn't change the gap in r²SCAN on this structure, and so is taken not to change HSE06's.", "The remaining notes are on the crystal's structure and ground state.", "Its volume ends 6% smaller than in the measured structure from which it began. The calculation leaves out thermal and zero-point expansion."]}, "run_times": {"this_property": ["HSE06 single point with band energies (56 atoms, 20 k-points, bands at 4 k-points): 57 s on 32 vCPUs (Intel Xeon).", "r²SCAN single point, 2 runs (56 atoms): 5 s (16 k-points) and 14 s (80 k-points) on 16 vCPUs (AMD EPYC).", "r²SCAN single point with band energies, 3 runs (56 atoms, 16 k-points): from 14 s (bands at 32 k-points) to 43 s (bands at 52 k-points) on 16 vCPUs, summing to 83 s.", "r²SCAN+SOC single point with band energies (56 atoms, 16 k-points, with a search for the band edges over many further k-points): 4.4 min on 16 vCPUs (Intel Xeon).", "Together these used 2.1 vCPU-hours.", "Of these, the runs added for a study of the band edges with spin–orbit coupling (methods run: r²SCAN, r²SCAN+SOC) used 98 vCPU-minutes.", "A calculation may also rest on runs that weren't added for it."]}}